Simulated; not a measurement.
{"formula": "YMg11Zn", "space_group": "C2/m", "property": "orbital make-up of the electronic states", "method": {"name": "r²SCAN, with Löwdin's projections of the states", "program": "our DFT code", "known_error": "In our tests on 61 crystals, our DFT code and VASP agreed within 0.05 eV on a centre and 1 point on a share nine times in ten, but another choice of orbitals often changes a share by 10 to 60% of itself, and typically moves a centre by 0.1 eV, or by 0.3 for an early metal's d and 0.7 for a metal's p."}, "notes": ["Our DFT code projects the states on free atoms' orbitals, made orthogonal by Löwdin's method, and our own script averages over energy, so counts and shares are approximate.", "A shell's centre is the mean energy of the middle 80% of its filled states, over all its element's atoms, and its marks are the means around their 10% and 90% points. Its count includes its share of the bonds, so a formally empty shell has one too.", "In our tests against measurement (in arXiv:1505.05245 and arXiv:2007.11150), r²SCAN put the d states of Zn and Cd 1.6 to 3.2 eV too high.", "Energies are from the Fermi level, and states are counted down to −17 eV. A shell may have gaps between its marks, so its centre is a mean and needn't be a level. Weight in a distant band can pull a mark far out, and the centre too.", "Densities of states are of both spins, and are converged to about 5%, except beside narrow peaks and in dips. Those at the Fermi level are averaged over about 0.1 eV, so beside a steep edge they take in its tail.", "The d shell of Y is wide enough to take in part of the neighbours' states, so its weight in the filled states and at the Fermi level can be too high."], "caution": "Some of these results are doubtful; see the notes after them.", "values": {"filled_shells": {"Y 4d": {"electrons_per_atom": 2.8, "centre_eV": -1.19, "lower_mark_eV": -3.4, "upper_mark_eV": -0.2}, "Zn 3d": {"electrons_per_atom": 10.0, "centre_eV": -7.5, "lower_mark_eV": -7.6, "upper_mark_eV": -7.4}}, "states_at_the_fermi_level_per_eV_per_atom": 0.36, "mean_states_per_eV_per_atom_in_ranges_from_the_fermi_level": {"−1.5 to 0 eV": 0.45, "−0.3 to 0 eV": 0.36, "0 to 0.3 eV": 0.35, "0 to 1.5 eV": 0.44}, "shares_at_the_fermi_level_percent": {"Y 4d": 25, "the rest": 75}, "states_at_the_fermi_level_per_eV_per_atom_of_its_element": {"Y 4d": 1.16, "Zn 3d": 0.004}}, "structure": {"cell": {"a": 5.727, "b": 14.347, "c": 7.638, "beta": 111.05}, "sites": [["Y", "2a", 0, 0, 0], ["Mg", "2c", 0, 0, 0.5], ["Mg", "4e", 0.25, 0.25, 0], ["Mg", "8j", 0.1001, 0.3966, 0.2157], ["Mg", "8j", 0.18, 0.1724, 0.3556], ["Zn", "2d", 0, 0.5, 0.5]], "relaxed_in": "r²SCAN", "starting_structure": "a calculated one from the Alexandria database"}, "ground_state": {"method": "r²SCAN", "program": "our DFT code", "energy_above_hull_meV_per_atom": 23, "magnetic_order": "none"}, "notes_on_the_results": {"notes": ["Within 1.5 eV of the Fermi level the density of states, per eV and atom and averaged over about 0.1 eV, is highest (0.68) at the upper end of that range. Within 1.5 eV of the Fermi level it is lowest (0.35) at +0.70 eV.", "The rest of the states lies in shells that aren't named, such as most elements' outer s, or in no orbital, as between the atoms. At the Fermi level it is so large that the named shells are a poor description. Most metals' empty p shells aren't projected on, so their neighbours' counts and shares take in part of that weight."]}, "run_times": {"this_property": ["Our DFT code, r²SCAN single point with density of states (13 atoms, 245 k-points, 1,521-point k-mesh for the density of states): 50 s on 16 vCPUs (AMD EPYC)."]}}